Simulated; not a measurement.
{"formula": "Sb8Se3S9", "space_group": "P-1", "property": "surface energy and band edges", "of": {"face": "(0 1 1)", "termination": "2 S, with Se at 1.23 Å beneath it as cut"}, "method": {"name": "r²SCAN+rVV10 on a slab, with HSE06 for the band edges that are marked so", "program": "dft", "known_error": "In our tests on ten faces, ionisation energies were on average 0.4 eV off in HSE06 and 0.8 in r²SCAN, and up to 1.1 and 1.7 too low (MgO), and seven faces' affinities 0.3 and 0.4 eV off on average, and up to 0.9 and 1.2; the surface energy is untested."}, "notes": ["The band edges are the crystal's own, and leave out the face's states in the gap.", "Layers, chains or molecules can stay where the learned potential left them, with forces under the limit, so the outer atoms' moves are unsure.", "The cut isn't flat, but goes round some atoms.", "The cut breaks only long contacts, 6.4 Sb–S (3.07 to 3.23 Å) per nm², for the two new faces together.", "The slab is bare and stoichiometric. A learned potential (PET-OMat) chose its cut and starting positions, from which r²SCAN+rVV10 relaxed it, with its middle held. A reconstruction may have been missed.", "The values leave out spin–orbit coupling.", "The remaining notes are on the crystal's structure and ground state.", "The gap in r²SCAN+rVV10 is typically 20 to 30% too narrow, by our tests."], "structure": {"cell": {"a": 7.746, "b": 11.295, "c": 12.222, "alpha": 90.31, "beta": 108.35, "gamma": 90}, "sites": [["Sb", "2i", 0.0511, 0.4671, 0.3536], ["Sb", "2i", 0.113, 0.3342, 0.9701], ["Sb", "2i", 0.1396, 0.8228, 0.5312], ["Sb", "2i", 0.2049, 0.96, 0.1508], ["Sb", "2i", 0.3083, 0.0334, 0.8532], ["Sb", "2i", 0.3606, 0.168, 0.473], ["Sb", "2i", 0.3928, 0.6721, 0.0293], ["Sb", "2i", 0.4448, 0.5336, 0.6462], ["Se", "2i", 0.0186, 0.1958, 0.7832], ["Se", "2i", 0.0961, 0.8691, 0.944], ["Se", "2i", 0.2711, 0.3048, 0.2863], ["S", "2i", 0.0633, 0.0613, 0.3783], ["S", "2i", 0.1461, 0.3757, 0.5458], ["S", "2i", 0.187, 0.5591, 0.1204], ["S", "2i", 0.2284, 0.6893, 0.7044], ["S", "2i", 0.3143, 0.4431, 0.8739], ["S", "2i", 0.3492, 0.6203, 0.4515], ["S", "2i", 0.3983, 0.1231, 0.0468], ["S", "2i", 0.4345, 0.9414, 0.6212], ["S", "2i", 0.4776, 0.8063, 0.2051]], "relaxed_in": "r²SCAN+rVV10", "starting_structure": "an ordered model of a disordered alloy, made by putting other elements into a structure from the Materials Project or the Crystallography Open Database and relaxing it with the learned potential PET-OMat", "slab": {"atoms": 120, "thickness_A": 24.2, "surface_cell": {"a": 7.75, "b": 16.69, "gamma": 76.7}}}, "values": {"surface_energy_J_per_m2": 0.29, "ionisation_energy_eV": 6.01, "electron_affinity_eV": 4.7, "ionisation_energy_hse06_eV": 6.23, "electron_affinity_hse06_eV": 4.55, "gap_at_face_eV": 1.19, "filled_surface_states_above_valence_top_eV": 0.12, "tensile_surface_stress_averaged_over_directions_N_per_m": 0.2, "outer_atoms_move_out_from_slab_middle_A": {"S": -0.1}}, "ground_state": {"method": "r²SCAN+rVV10", "program": "dft", "energy_above_hull_meV_per_atom": 4, "magnetic_order": "none"}, "run_times": {"this_property": ["The learned potential PET-OMat, first guess at the structure, which DFT may not use (40 atoms): 8 s on 4 vCPUs (AMD EPYC).", "The learned potential PET-OMat, screening and relaxations of candidate slabs, 4 runs: from 2.1 min (at most 128 atoms, 1 face) to 7.7 min (at most 128 atoms, 15 faces) on 16 vCPUs (Intel Xeon), summing to 16 min.", "r²SCAN+rVV10 single point, 16 runs: from 14 s (40 atoms, 18 k-points) to 98 s (120 atoms, 6 k-points, cell with vacuum) on 16 vCPUs (AMD EPYC), summing to 12 min.", "r²SCAN+rVV10 relaxation in a fixed cell, 8 runs (cell with vacuum): from 43 s (40 atoms, 6 k-points, 6 steps) to 1.9 min (80 atoms, 6 k-points, 7 steps) on 16 vCPUs (AMD EPYC), summing to 11 min.", "r²SCAN+rVV10 single point with band energies, 6 runs: from 14 s (40 atoms, 12 k-points, bands at 1 k-point) to 4.1 min (120 atoms, 6 k-points, bands at 17 k-points, cell with vacuum) on 16 vCPUs (AMD EPYC), summing to 14 min.", "HSE06 single point with band energies (40 atoms, 6 k-points, bands at 5 k-points): 65 s on 32 vCPUs (AMD EPYC).", "HSE06 single point (40 atoms, 4 k-points, cell with vacuum): 17 min on 16 vCPUs (AMD EPYC).", "HSE06 single point, 3 runs (80 atoms, 2 k-points, cell with vacuum): 21 to 44 min each on 32 vCPUs, summing to 87 min.", "Together these used 66 vCPU-hours.", "These runs were for 4 cuts of its faces together."]}}